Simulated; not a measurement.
{"formula": "LiTiF5", "space_group": "C2/c", "property": "point defect", "of": {"defect": "Ta on Ti's site"}, "method": {"name": "r²SCAN supercell at one k-point, searched from several starting structures in PBEsol, relaxed in VASP, given its energies by single points in our DFT code, corrected for its size, and set against HSE06's band edges", "program": "VASP 6.6.1 for the supercells' structures, with our DFT code for their energies, our DFT code for the band edges and the permittivity, and pydefect 0.10.1 for the correction", "known_error": "Twenty donors' levels were 0.15 eV from measured ones on average, but the seven deeper than 0.1 eV were 0.4 off and the worst 1.4; formation energies were 0.5 eV off for Schottky and Frenkel pairs, nearly all in halides, and a like calculation of neutral oxygen vacancies was 0.8 eV off. All those tests but the oxygen vacancies' had VASP's energies for the supercells, and not our DFT code's. The cells weren't relaxed again in our DFT code, which would usually change the energies only slightly. A capture's relaxation and emission peak are more sensitive to that."}, "notes": ["Charges from +1 to −1 were calculated, in a supercell of 70 atoms whose images lie 10.1 Å apart. There, at one mean-value k-point, away from Γ, VASP relaxed ten defect structures with PBEsol, and then, with r²SCAN, the best at each charge that the defect held. A relaxation stops, often at its first step in the second functional, once it is predicted to gain under 4 meV more in the first or 8 meV in the second, and that gain is counted. One that runs out of steps may have up to 50 meV left. The size correction (after Kumagai and Oba) uses a static permittivity of 5 to 26 by axis.", "Spin–orbit coupling is left out, though it is strong in the 5d shell of Ta, so any level or spin that involves that shell is less sure.", "The remaining notes are on the crystal's structure and ground state.", "The gap of a halide in r²SCAN is typically 25 to 35% too narrow, by our tests."], "caution": "Some of these results are doubtful; see the notes after them.", "values": {"host_band_gap_eV": 6.38, "stable_charges": [1, 0], "further_charges_may_be_stable": true, "transition_levels": [{"charges": "+1/0", "above_valence_band_eV": 4.64, "below_conduction_band_eV": 1.73, "kind": "electron localised at the defect"}], "formation_energy_with_fermi_level_at_valence_band_top_eV": {"+1": -4.29, "0": 0.36}, "formation_energy_with_fermi_level_in_mid_gap_eV": -1.1, "growth_for_these_energies": {"favours_the_defect": "most", "chemical_potentials_from_elements_at_0_K_eV": {"Ta": -5.2, "Ti": -5.31}, "in_equilibrium_with": ["the phases into which the crystal would decompose, in its place", "solid TiF₄ from the Materials Project", "solid Li₂TiF₆ from the Materials Project", "solid LiTaF₆ from the Materials Project", "solid Li₂Ti₄F₁₇ from our own calculations"]}, "unpaired_electrons": {"+1": 0, "0": 1}, "capture_of_a_carrier": {"charge_before": 0, "captures": "hole", "zero_phonon_line_eV": 4.64, "relaxation_energy_eV": 1.49, "mean_phonon_energy_meV": 72, "huang_rhys_factor": 20.6, "classical_barrier_to_nonradiative_capture_eV": 1.68, "emission_peak_if_radiative_eV": 3.16, "emission_width_at_300_K_eV": 0.82}}, "structure": {"cell": {"a": 8.129, "b": 6.733, "c": 7.559, "beta": 118.66}, "sites": [["Li", "4e", 0, 0.4414, 0.25], ["Ti", "4a", 0, 0, 0], ["F", "4e", 0, 0.9296, 0.25], ["F", "8f", 0.0299, 0.2632, 0.4564], ["F", "8f", 0.2445, 0.4653, 0.861]], "relaxed_in": "r²SCAN", "starting_structure": "a calculated one from the Alexandria database"}, "ground_state": {"method": "r²SCAN", "program": "our DFT code", "energy_above_hull_meV_per_atom": 12, "magnetic_order": "none"}, "notes_on_the_results": {"notes": ["Aligned by the mean electrostatic potential, HSE06's valence-band top lies 1.05 eV below r²SCAN's, and its conduction-band bottom 0.63 eV above r²SCAN's, whose gap is 4.69 eV with the supercell's settings. Unless it is said below, a deep level stays put while those edges move, so its depth changes by that edge's shift.", "The formation energies and levels are from single points in our DFT code with r²SCAN, at the same k-point, on the structures that VASP relaxed: the perfect cell's and the defect's at a charge of +1, and also as the trapped electron distorts it. The elements' energies are our DFT code's too, as the chemical potentials are. The structures, the spins, the orbitals that decide which states count and the relaxation that follows a capture are VASP's. So are r²SCAN's own gap and band edges above, and the energy by which the perfect crystal traps a carrier, which therefore compares only roughly with the energies here.", "At the level (+1/0) the electron is localised on a single Ti (one with 6 F neighbours). Its energy is taken from the orbital that it fills, in the distorted cell with that orbital empty, since r²SCAN would spread it out, and moves with the conduction-band bottom from r²SCAN to HSE06. It isn't known whether the defect can turn negative, since no starting structure put a second electron into the first one's distortion.", "At a charge of +1, it has 6 F at 1.90 to 1.94 Å, where Ti had 6 F at 1.84 to 1.95 Å. At a charge of 0 the defect has the localised electron. 88% of its orbital is on one Ti. The Ti's 6 bonds to F, of 1.84 to 2.11 Å, lengthen by between 0.03 and 0.16 Å.", "These energies put the crystal 12 meV per atom above its competing phases of other formulas, which is within the functional's error, so it is taken as level with them, which narrows the chemical potentials' range or fixes them.", "At a charge of 0 the defect can capture a hole from the valence-band top, which frees 4.64 eV. The atoms then move, by 2.6 amu^½ Å in mass-weighted distance, and give 1.49 eV to phonons, so the emission peaks at 3.16 eV. Of that relaxation, 0.63 eV is the correction for the cell's size, mostly for the ions' polarisation beyond it. The motion and its forces are only those within the cell. By the forces that set off that motion, the phonons' mean energy is 72 meV, and so the Huang–Rhys factor is 21. That makes the band 0.77 eV wide at half its height in the cold, and 0.82 eV at 300 K. The two states' parabolas cross 1.7 eV up, which is the classical barrier to capture without light. Any error in HSE06's gap passes into these energies. Stiff modes rule the phonons' mean energy, so the Huang–Rhys factor is a lower bound. This isn't the light of a transition within Ta's own d or f shells, which wasn't calculated. The hole is taken from its band's edge, though by this method it first traps itself in this crystal, by 2.10 eV, which would lower the zero-phonon line by as much. In our tests in GaN, this method's emission peaks were 0.15 to 0.9 eV too low.", "Where Ta has a partly filled d or f shell, its levels are less sure, since r²SCAN misplaces such a shell. At a charge of −1 the extra electrons spread widely from each of the search's usual starting structures that settled in PBEsol, whose conduction band lies too low. A DX centre isn't ruled out.", "By this method an electron also traps itself in the perfect crystal, by 1.35 eV, so no more than the rest of its depth binds it to the defect.", "F₂ is taken as no richer than at 1000 K and 1 bar, and all else is at 0 K. With the Fermi level less than 4.29 eV above the valence-band top its energy is below zero, so it would form until it had pushed the Fermi level back.", "Only the nearest neighbours are listed, so longer bonds may be left out. HSE06 often makes so wide a gap too narrow, by a few tenths of an eV or, in the widest, by over 2 eV, so levels may lie further from one edge or both than is given, and one just inside the true gap may be missed. The edges' error also passes into the formation energies of charged states, and of those with a shallow or localised carrier."]}, "run_times": {"this_property": ["Our DFT code, r²SCAN single point (14 atoms, 63 k-points): 12 s on 4 vCPUs (Intel Xeon).", "Our DFT code, HSE06 single point with band energies (14 atoms, 32 k-points, bands at 1 k-point): 27 s on 16 vCPUs (Intel Xeon).", "Our DFT code, r²SCAN single point with band energies (14 atoms, 128 k-points, bands at 4 k-points): 10 s on 4 vCPUs (Intel Xeon).", "Our DFT code, r²SCAN DFPT Γ-point phonons, permittivity and Born charges with their ground state (14 atoms, 63 k-points, further k-points of its own for the field's response): 40 s on 16 vCPUs (Intel Xeon).", "pydefect, finite-size charge corrections, 14 runs: 2 to 4 s each on 4 vCPUs, summing to 31 s.", "Our DFT code, r²SCAN single point, 3 runs (70 atoms, 1 k-point): from 11 s to 31 s (charged cell) on 4 vCPUs (Intel Xeon), summing to 67 s.", "Our DFT code, r²SCAN single point with band energies (14 atoms, 128 k-points, bands at 15 k-points): 15 s on 4 vCPUs (Intel Xeon).", "Its runs, timed or not, include those on the perfect crystal, and any on an element, but not those behind its hull of competing phases."]}}